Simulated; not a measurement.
{"formula": "BaZn2", "space_group": "C2/m", "property": "Bader charges", "method": {"name": "r²SCAN, with Bader's analysis of the density", "program": "our DFT code", "known_error": "In our tests on over 100 crystals, our DFT code's and VASP's mean charges of an element differed by 0.01 e in the median, and by about 0.3 e at most, in perchlorates, where our DFT code's match a calculation with all the electrons."}, "notes": ["A Bader charge is not an oxidation state: in a salt it's usually smaller, and in an alloy it also counts how the atoms share the space.", "Our own script averages the atoms' charges, and gives any maximum of the density on a bond between two like atoms of a non-metal or metalloid to those atoms.", "Electrons between the atoms, as in an electride, count as an atom's unless the density has a maximum there."], "structure": {"cell": {"a": 12.304, "b": 4.489, "c": 7.689, "beta": 127.08}, "sites": [["Ba", "4i", 0.0599, 0, 0.3063], ["Zn", "4i", 0.2969, 0, 0.8887], ["Zn", "4i", 0.3104, 0, 0.2313]], "relaxed_in": "r²SCAN", "starting_structure": "a calculated one from the Alexandria database"}, "values": {"mean_charges_e": {"Ba": 1.19, "Zn": -0.59}, "mean_basin_volumes_Å3": {"Ba": 31.0, "Zn": 26.8}}, "ground_state": {"method": "r²SCAN", "program": "our DFT code", "energy_above_hull_meV_per_atom": 13, "magnetic_order": "none"}, "run_times": {"this_property": ["Our DFT code, r²SCAN single point with Bader charges (6 atoms, 576 k-points): 50 s on 4 vCPUs (Intel Xeon)."]}}